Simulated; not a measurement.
{"step": "SiCl2* → SiCl* + Cl*", "covered_by": "Si*, 16 in the cell, or 15.9 a nm²", "face": "Rh(111)", "about": "Part of a network of reactions for the thermal atomic layer deposition of Rh on itself. The slab was cut from the crystal at rev-vdW-DF2's lattice (a = 3.811 Å), and is 6.6 Å thick, with its lowest 50% of atoms held. In rev-vdW-DF2's tests of this slab with Cl, CO and an adatom, a finer k-mesh than the energies' moved an energy of adsorption by up to 0.01 eV (0.6%), a wider cell (where the site was the same) by 0.04 eV (2.1%), and more held layers by 0.06 eV (3.0%), where the percentages are of those energies' mean size. The clean slab has no moment in rev-vdW-DF2, but r²SCAN+rVV10 has a magnetic state that is 3 meV an atom lower, which isn't used.", "method": "Plane-wave PAW DFT in our DFT code. rev-vdW-DF2 made the structures and vibrations, from starts that learned potentials proposed, and r²SCAN+rVV10, optB88-vdW and RPBE are single points on those structures. optB88-vdW is close kin to rev-vdW-DF2, so their agreement shows little. RPBE has no dispersion, so it binds large fragments too weakly, to the slab and to each other. A star marks what is adsorbed. Energies are electronic, with no zero-point energy unless they say so. PET-MAD ran with D3 dispersion. The slab is Rh64, with its lowest 32 atoms held, in a cell of 1.01 nm² by 25 Å, with a dipole correction. Its k-mesh is 2×2 shifted for structures and 3×3 shifted for energies, which are extrapolated from a Gaussian smearing of 0.2 eV. Each energy had a search for lower electronic states. rev-vdW-DF2's also tested for a magnet, and the other methods have spin only where it found one. In a bond or a structure the slab's atoms are marked (s) and the layer's (l), and z is from the slab's highest atom under the layer alone. Atoms count as bonded within 1.22 times the sum of their covalent radii plus 0.1 Å, and hollows of different stacking aren't told apart. Wavenumbers are with the slab held still, so by the reduced mass the stretch of a bond to one of its atoms is too low, by up to about half where that atom is much the lighter. The layer is held still too, so the stretch of a heavy atom's bond to one of its light atoms can be several times too low. The layer serves as the surface. Its atoms stay near their places in the lowest arrangement found in which all touch the slab, and none of the slab's moves by over about 1.8 Å. Each energy is taken against that layer alone. Whatever the equation names is added to the whole layer. Whether such a layer would form, or last at a process's temperature, isn't tested here. Each reactant and product is at its lowest found, in a cell of its own with the whole layer.", "the_layer_alone_in_rev-vdW-DF2": {"copies_by_their_bonds": {"Si to 3 Rh": 16}, "contacts_of_bonding_length_between_copies": {"Si–Si": 48}}, "search": "The learned potential PET-MAD began 18 scans and 40 guesses with the bonds half made, and refined the lowest. DFT tried 2 of its lowest paths, and a lower one may exist. Moves between sites are taken to be faster than the step.", "known_errors": ["Against 15 barriers of small molecules on Ru, Rh, Ir and NiAl, derived from measurements (three are those of functionals that match molecular beams, one of them RPBE), the mean absolute error was 0.41 eV (46% of the mean size) in rev-vdW-DF2, 0.50 (55%) in r²SCAN+rVV10, 0.35 (39%) in optB88-vdW and 0.16 (18%) in RPBE. On average rev-vdW-DF2 put the 7 from the gas 0.56 eV (77%) too low, the 5 splittings on the surface 0.29 eV (31%) too low and the 3 recombinations 0.28 eV (22%) too high. In rev-vdW-DF2, 29 differences between them of over 0.2 eV (0.87 on average) were 58% off, and 86% had the right sign. So rev-vdW-DF2 missed our pass mark (0.2 eV and 25%, with differences under 50% off and 85% right in sign). RPBE met it. Trends between faces are barely tested. No measured case had a halogen, a precursor or a large ligand, or was on Mo or a silicide.", "That check is of clean faces. Among spectators only two values were checked, water's binding among O on Ru and CO's barrier to burning among O on Rh (with 0.44 of a layer, against the measured 0.5), and the mean absolute error was 0.18 eV (20% of the mean size) in rev-vdW-DF2, 0.33 (37%) in r²SCAN+rVV10, 0.18 (21%) in optB88-vdW and 0.27 (30%) in RPBE. These are too few for a pass.", "A lower arrangement may exist. A fragment that is no step's reactant has seldom had such a start.", "Of 161 random states and tops on covered faces, a search twice as long from another seed found one lower by over 0.1 eV for 29 (18%), by 1.12 eV at most, and only a higher one for 25. It found one for 1 of the 2 that had none.", "In 14 random cases with no spin in the narrower cells, VASP's r²SCAN+rVV10 gave the saddles' heights over their two ends within 0.008 eV of this program's on average (1.0% of their mean size), and 0.04 eV at worst."], "outcome": "The top is a saddle that was converged on DFT's forces, with a negative curvature along its mode. DFT relaxations from its two sides gave the structures before and after it. Those could stop at 0.05 eV/Å, so either may be a shelf and no true minimum.", "top_above_the_reactants_eV": {"covered": {"rev-vdW-DF2": 0.39, "r²SCAN+rVV10": 0.35, "optB88-vdW": 0.42, "RPBE": 0.46, "range": "0.11 eV, 27% of their mean size (0.07 eV without RPBE)"}, "clean": {"rev-vdW-DF2": 0.11, "r²SCAN+rVV10": 0.14, "optB88-vdW": 0.11, "RPBE": 0.15}}, "top_above_the_free_molecule_eV": {"covered": {"rev-vdW-DF2": -1.38, "r²SCAN+rVV10": -1.88, "optB88-vdW": -1.29, "RPBE": -0.66, "range": "1.22 eV, 94% of their mean size (0.59 eV without RPBE)", "signs": "agree"}, "clean": {"rev-vdW-DF2": -3.3, "r²SCAN+rVV10": -3.87, "optB88-vdW": -3.23, "RPBE": -2.37}}, "top_above_the_products_eV": {"covered": {"rev-vdW-DF2": 0.2, "r²SCAN+rVV10": 0.35, "optB88-vdW": 0.19, "RPBE": 0.24, "range": "0.16 eV, 65% of their mean size (0.16 eV without RPBE)"}, "clean": {"rev-vdW-DF2": 0.7, "r²SCAN+rVV10": 0.83, "optB88-vdW": 0.63, "RPBE": 0.59}}, "reaction_energy_eV": {"covered": {"rev-vdW-DF2": 0.19, "r²SCAN+rVV10": 0.0, "optB88-vdW": 0.22, "RPBE": 0.22, "range": "0.22 eV, 140% of their mean size (0.22 eV without RPBE)", "signs": "too near zero to tell"}, "clean": {"rev-vdW-DF2": -0.59, "r²SCAN+rVV10": -0.7, "optB88-vdW": -0.52, "RPBE": -0.44}}, "rise_of_the_top_from_the_clean_face_eV": {"rev-vdW-DF2": 1.92, "r²SCAN+rVV10": 1.98, "optB88-vdW": 1.94, "RPBE": 1.71, "range": "0.27 eV, 14% of their mean size (0.06 eV without RPBE)", "signs": "agree"}, "rates": {"about": "By transition-state theory, at kT/h over the highest in free energy of the top and the two sides, with no tunnelling, diffusion or count of equivalent paths. Where two fragments meet, a constant is per site, and is to be multiplied by both coverages. The adsorbate's atoms vibrate harmonically on a rigid slab, with imaginary modes and those under 50 cm⁻¹ raised to that, which understates the entropy of what is loosely bound. They leave out the layer's own vibrations and the entropy of its arrangements.", "°C": [200, 300, 400], "forward": {"rev-vdW-DF2_zero_point_change_to_the_top_eV": -0.01, "rev-vdW-DF2_prefactor_over_the_top_at_300_°C_per_s": "1.6e+12", "log10_rate_constant_per_s": {"rev-vdW-DF2": [8.2, 8.9, 9.4], "r²SCAN+rVV10": [8.6, 9.3, 9.7], "optB88-vdW": [7.9, 8.7, 9.2], "RPBE": [7.5, 8.3, 8.9], "range": [1.1, 1.0, 0.8], "range_without_RPBE": [0.7, 0.6, 0.5]}}, "backward": {"rev-vdW-DF2_zero_point_change_to_the_top_eV": -0.02, "rev-vdW-DF2_prefactor_over_the_top_at_300_°C_per_s": "3.5e+12", "log10_rate_constant_per_s": {"rev-vdW-DF2": [10.5, 10.9, 11.2], "r²SCAN+rVV10": [8.9, 9.6, 10.0], "optB88-vdW": [10.6, 11.0, 11.2], "RPBE": [10.2, 10.6, 10.9], "range": [1.7, 1.4, 1.2], "range_without_RPBE": [1.7, 1.4, 1.2]}}, "from_the_gas": {"about": "Of an ideal gas that is trapped at every collision, and then either leaves or takes this step, on 15 sites a nm².", "collisions_per_site_and_s_at_10_Pa": [8100.0, 7400.0, 6800.0], "log10_chance_per_collision": {"rev-vdW-DF2": [0.0, 0.0, 0.0], "r²SCAN+rVV10": [0.0, 0.0, 0.0], "optB88-vdW": [0.0, 0.0, 0.0], "RPBE": [0.0, -0.1, -0.4], "range": [0.0, 0.1, 0.4], "range_without_RPBE": [0.0, 0.0, 0.0]}}}, "in_rev-vdW-DF2": {"apart": {"SiCl2*": "Si to 3 Si", "Cl*": "Cl to 1 Si", "SiCl*": "Si to 3 Si"}, "along_the_path": {"before": {"eV_against_the_top_on_the_structures_mesh": -0.4, "parting_Cl1–Si2_Å": 2.08, "bonded": "Si to 3 Si"}, "top": {"eV_against_the_top_on_the_structures_mesh": 0.0, "parting_Cl1–Si2_Å": 2.43, "bonded": "Cl to 1 Si; Si to 3 Si"}, "after": {"eV_against_the_top_on_the_structures_mesh": -0.27, "parting_Cl1–Si2_Å": 3.15, "bonded": "Cl to 1 Si; Si to 3 Si"}}, "at_the_top": {"bonds_to_the_slab_Å": {"Cl1–Si(l)": [2.53], "Si2–Si(l)": [2.35, 2.35, 2.49]}, "own_bonds_Å": {"Cl1–Si2": 2.43, "Si2–Cl3": 2.07}, "bader_charge_e": -0.2, "bader_charges_e": {"Cl1": -0.6, "Si2": 1.1, "Cl3": -0.71}, "work_function_eV": {"the_layer_alone": 5.14, "with_it": 5.24}, "wavenumbers_cm-1": "125i 46 90 92 149 191 235 297 555", "structure_Å": "Cl1 0.00 0.00 4.31; Si2 0.01 -2.30 3.53; Cl3 0.01 -3.09 5.44; Si(l) 0.02 0.85 1.93; Si(l) -1.53 -1.74 1.85; Si(l) 1.55 -1.72 1.85; Si(l) 0.00 -4.18 1.90"}}, "run_times": ["a search for a fragment's layers with the learned potential PET-MAD (84 atoms): 1,274 s on 16 vCPUs (AMD EPYC).", "anneals by molecular dynamics, and relaxations with a learned potential, and not DFT (80 atoms): 94 s on one shared H100.", "relaxations with a learned potential, and not DFT (80 atoms): 3 s on one shared H100.", "rev-vdW-DF2 relaxation of a slab in our DFT code, 5 runs (80 atoms): 31 to 218 s each on 16 vCPUs (AMD EPYC, Intel Xeon).", "rev-vdW-DF2 single point on a slab in our DFT code, with a search for lower electronic states, 4 runs (80 to 83 atoms): 25 to 755 s each on 16 vCPUs (AMD EPYC, Intel Xeon).", "a search for a fragment's poses with the learned potential PET-MAD (83 atoms): 346 s on 16 vCPUs (AMD EPYC).", "a search for a step's saddles with the learned potential PET-MAD (83 atoms): 1,136 s on 16 vCPUs (AMD EPYC).", "rev-vdW-DF2 search for a saddle and its ends in our DFT code, with the learned potential PET-MAD choosing the steps (83 atoms): 573 s on 16 vCPUs (AMD EPYC).", "r²SCAN+rVV10 single point on a slab in our DFT code, with a search for lower electronic states, 2 runs (80 to 83 atoms): 137 to 162 s each on 16 vCPUs (AMD EPYC).", "optB88-vdW single point on a slab in our DFT code, with a search for lower electronic states, 2 runs (80 to 83 atoms): 74 to 93 s each on 16 vCPUs (Intel Xeon).", "RPBE single point on a slab in our DFT code, with a search for lower electronic states, 2 runs (80 to 83 atoms): 37 to 55 s each on 16 vCPUs (AMD EPYC, Intel Xeon).", "rev-vdW-DF2 force constants of an adsorbate by finite differences in our DFT code (83 atoms): 506 s on 16 vCPUs (AMD EPYC)."]}